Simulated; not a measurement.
{"conductor": "Re (hcp)", "space_group": "P6_3/mmc (194)", "shape": "a free-standing (10-10) film with both faces ending in Re that, as cut, lies 0.80 Å above the next layer", "atoms_in_the_bare_cut's_repeat": "Re4", "nominal_thickness_nm_at_r²SCAN's_lattice": 0.48, "series": ["The (10-10) films of Re (hcp) with both faces ending in Re that, as cut, lies 0.80 Å above the next layer"], "about": "The ballistic conductance counts the channels that are open along the current, with the atoms at rest. It's the most that this perfect periodic structure could pass, with ideal contacts, and isn't a resistivity: a real line conducts far less once it's longer than a mean free path, and roughness can scatter its surface's states most.", "method": "Plane-wave PAW DFT in VASP, in r²SCAN, PBEsol, RPBE and PBEsol+SOC, at 450 eV, with the datasets Re, about 15 Å of vacuum and no dipole correction. The structure is r²SCAN's, and in PBEsol and RPBE it's scaled evenly to that method's own bulk volume, without being relaxed again. PBEsol+SOC adds spin–orbit coupling to PBEsol's converged potential, without further self-consistency. The self-consistent run, which gives the work function, has a Gaussian smearing of 0.06 eV, and k-points that span 60 Å or more. In its fixed potential we took the bands and their slopes at 562 k-points in r²SCAN, on a mesh that is 2 times as fine near the Fermi level. Our own script then continued each level linearly across its cell of that mesh, found the chemical potential at 300 K, and averaged the number of open channels over the electrons' energies. The bulk's values are calculated likewise, along the same direction. The nominal thickness is that of a layer that holds the conductor's atoms at the bulk's mean volume for an atom. The excess energy is at 0 K, over as much of the bulk crystal as its atoms make. 1 fΩ m² is 10⁻¹⁵ Ω m², and one quantum is 77.5 µS.", "structure_found_by": "It's a flat cut through the crystal. It keeps r²SCAN's bulk lattice along its plane, in the shortest repeat. PBEsol relaxed all its atoms, both as cut and from a shaken start with no symmetry. The shaken one ended no lower, to within 4 meV, so r²SCAN then relaxed the other. Longer repeats and other packings weren't searched, so it needn't be the lowest form, and a real film might reconstruct or break up. r²SCAN's relaxation has 0.1 eV of smearing, and k-points that span 40 Å or more. With those it also tried a start with parallel moments and one with mixed signs. No moment of 0.1 μB stayed that lowers the cell by 3 meV, so the final runs start with no spin.", "tests": "Our sums gave free electrons' exact conductance within 1% in one, two and three dimensions, but they can miscount at a node or a small gap, usually upwards, unless the mesh there is very fine. Several metals' bulk conductances are within about 1% of those that a second code, our DFT code, gave by another method, and CoSi's and CuAl2's within 3%. A finer mesh moved most tested bulks' by at most about 1%. In seven films, of Cu, Ru, Mo, NiAl, MoP, CoSi and NbAs, a cutoff of 600 eV, 5 Å more vacuum, denser k-points or a finer mesh for the bands moved r²SCAN's conductance by at most 1.1%, its excess energy by 0.4% and its work function by 0.03 eV (0.7%). ", "lab_check": "The conductance hasn't been checked against measurements. The work functions missed our check, on 24 clean faces of ten elements, in films of 1.5 nm or more, against Derry, Kern and Worth's recommended values (as arXiv:1902.07811 quotes them). On average r²SCAN's were 0.28 eV (5.9%) off, PBEsol's 0.20 eV (4.2%) and RPBE's 0.41 eV (8.7%), mostly too low, where our mark was 5%. Their changes between faces were 38 to 43% off, against a mark of 35%, though about 89% had the right sign.", "results": {"r²SCAN": {"ballistic_conductance_along": {"[1-210]": {"in_quanta_of_2e2_over_h_per_nm_of_width": 9.06, "per_area_of_the_cross_section_per_fOhm_m2": 1.47, "the_bulk's_per_fOhm_m2": 1.11, "over_the_bulk's": 1.32, "quanta_with_the_chemical_potential_shifted_by_eV": {"-0.2": 9.12, "-0.1": 9.3, "+0.1": 8.86, "+0.2": 8.63}, "conductivity_over_the_bulk's_if_all_states_had_one_lifetime": 1.28}, "[0001]": {"in_quanta_of_2e2_over_h_per_nm_of_width": 6.97, "per_area_of_the_cross_section_per_fOhm_m2": 1.13, "the_bulk's_per_fOhm_m2": 1.51, "over_the_bulk's": 0.748, "quanta_with_the_chemical_potential_shifted_by_eV": {"-0.2": 7.98, "-0.1": 7.53, "+0.1": 7.09, "+0.2": 7.62}, "conductivity_over_the_bulk's_if_all_states_had_one_lifetime": 0.649}}, "density_of_states_at_the_chemical_potential_per_eV_and_atom_of_the_conductor": 0.775, "the_bulk's_density_of_states": 0.708, "work_function_eV": 4.64, "excess_energy_eV_per_atom": 1.17, "excess_energy_per_nominal_surface_J_m2": 3.05}, "PBEsol": {"lengths_scaled_by": 0.9967, "ballistic_conductance_along": {"[1-210]": {"in_quanta_of_2e2_over_h_per_nm_of_width": 9.46, "per_area_of_the_cross_section_per_fOhm_m2": 1.54, "the_bulk's_per_fOhm_m2": 1.16, "over_the_bulk's": 1.33, "quanta_with_the_chemical_potential_shifted_by_eV": {"-0.2": 9.46, "-0.1": 9.66, "+0.1": 9.32, "+0.2": 9.0}, "conductivity_over_the_bulk's_if_all_states_had_one_lifetime": 1.27}, "[0001]": {"in_quanta_of_2e2_over_h_per_nm_of_width": 7.14, "per_area_of_the_cross_section_per_fOhm_m2": 1.16, "the_bulk's_per_fOhm_m2": 1.54, "over_the_bulk's": 0.757, "quanta_with_the_chemical_potential_shifted_by_eV": {"-0.2": 8.39, "-0.1": 7.74, "+0.1": 7.36, "+0.2": 8.13}, "conductivity_over_the_bulk's_if_all_states_had_one_lifetime": 0.662}}, "density_of_states_at_the_chemical_potential_per_eV_and_atom_of_the_conductor": 0.824, "the_bulk's_density_of_states": 0.742, "work_function_eV": 4.75, "excess_energy_eV_per_atom": 1.239, "excess_energy_per_nominal_surface_J_m2": 3.25}, "RPBE": {"lengths_scaled_by": 1.0086, "ballistic_conductance_along": {"[1-210]": {"in_quanta_of_2e2_over_h_per_nm_of_width": 9.18, "per_area_of_the_cross_section_per_fOhm_m2": 1.48, "the_bulk's_per_fOhm_m2": 1.1, "over_the_bulk's": 1.34, "quanta_with_the_chemical_potential_shifted_by_eV": {"-0.2": 9.12, "-0.1": 9.21, "+0.1": 9.02, "+0.2": 8.68}, "conductivity_over_the_bulk's_if_all_states_had_one_lifetime": 1.27}, "[0001]": {"in_quanta_of_2e2_over_h_per_nm_of_width": 6.96, "per_area_of_the_cross_section_per_fOhm_m2": 1.12, "the_bulk's_per_fOhm_m2": 1.49, "over_the_bulk's": 0.751, "quanta_with_the_chemical_potential_shifted_by_eV": {"-0.2": 8.17, "-0.1": 7.38, "+0.1": 7.23, "+0.2": 8.01}, "conductivity_over_the_bulk's_if_all_states_had_one_lifetime": 0.667}}, "density_of_states_at_the_chemical_potential_per_eV_and_atom_of_the_conductor": 0.849, "the_bulk's_density_of_states": 0.775, "work_function_eV": 4.5, "excess_energy_eV_per_atom": 1.049, "excess_energy_per_nominal_surface_J_m2": 2.68}, "PBEsol+SOC": {"lengths_scaled_by": 0.9967, "ballistic_conductance_along": {"[1-210]": {"in_quanta_of_2e2_over_h_per_nm_of_width": 7.29, "per_area_of_the_cross_section_per_fOhm_m2": 1.19, "the_bulk's_per_fOhm_m2": 0.973, "over_the_bulk's": 1.22, "quanta_with_the_chemical_potential_shifted_by_eV": {"-0.2": 7.77, "-0.1": 7.53, "+0.1": 8.05, "+0.2": 8.5}, "conductivity_over_the_bulk's_if_all_states_had_one_lifetime": 1.09}, "[0001]": {"in_quanta_of_2e2_over_h_per_nm_of_width": 4.98, "per_area_of_the_cross_section_per_fOhm_m2": 0.81, "the_bulk's_per_fOhm_m2": 0.994, "over_the_bulk's": 0.814, "quanta_with_the_chemical_potential_shifted_by_eV": {"-0.2": 6.59, "-0.1": 6.0, "+0.1": 5.19, "+0.2": 6.48}, "conductivity_over_the_bulk's_if_all_states_had_one_lifetime": 0.633}}, "density_of_states_at_the_chemical_potential_per_eV_and_atom_of_the_conductor": 0.787, "the_bulk's_density_of_states": 0.667}}, "agreement_on_the_conductance_per_area": {"[1-210]": {"range_across_methods_as_percent_of_their_mean": 25, "it_is": "above the bulk's in every method"}, "[0001]": {"range_across_methods_as_percent_of_their_mean": 33, "it_is": "below the bulk's in every method"}}, "inside_the_film": {"about": "In r²SCAN. The shares of the conductance along [1-210] weigh each state by its projections on the atoms' spheres, which favour d orbitals.", "layers": 4, "spacings_of_the_top_layers_in_the_bulk_and_here_A": [[0.796, 0.666], [1.592, 1.562], [0.796, 0.666]], "percent_of_the_conductance_by_layer_from_the_top": [["Re", 30.1], ["Re", 19.9], ["Re", 19.9], ["Re", 30.1]]}, "structure_in_r²SCAN": {"repeat_A": [[2.7583, 0.0, 0.0], [0.0, 4.462, 0.0]], "currents'_directions": {"[1-210]": [1.0, 0.0, 0.0], "[0001]": [0.0, 1.0, 0.0]}, "atoms_A": [["Re", 0.0, 3.346, 7.652], ["Re", 1.379, 1.115, 8.319], ["Re", 1.379, 3.346, 9.881], ["Re", 0.0, 1.115, 10.548]]}, "run_times": ["r²SCAN relaxation of a bulk crystal, in VASP, 2 runs (2 atoms): 23 to 32 s each on 16 vCPUs (AMD EPYC).", "r²SCAN bands of a bulk crystal, in VASP (2 atoms): 216 s on 16 vCPUs (AMD EPYC).", "PBEsol relaxation of a bulk crystal, in VASP, 2 runs (2 atoms): 10 to 29 s each on 16 vCPUs (AMD EPYC).", "PBEsol bands of a bulk crystal, in VASP (2 atoms): 91 s on 16 vCPUs (Intel Xeon).", "RPBE relaxation of a bulk crystal, in VASP, 2 runs (2 atoms): 10 to 31 s each on 16 vCPUs (AMD EPYC, Intel Xeon).", "RPBE bands of a bulk crystal, in VASP (2 atoms): 67 s on 16 vCPUs (AMD EPYC).", "PBEsol bands with spin–orbit coupling of a bulk crystal, in VASP (2 atoms): 320 s on 16 vCPUs (Intel Xeon).", "PBEsol relaxation of a film, in VASP, 2 runs (4 atoms): 71 to 201 s each on 16 vCPUs (AMD EPYC).", "r²SCAN relaxation of a film, in VASP (4 atoms): 193 s on 16 vCPUs (Intel Xeon).", "r²SCAN single point of a film, in VASP, 2 runs (4 atoms): 199 to 286 s each on 16 vCPUs (AMD EPYC).", "r²SCAN bands of a film, in VASP (4 atoms): 2,090 s on 16 vCPUs (AMD EPYC).", "r²SCAN single point of a bulk crystal, in VASP (2 atoms): 50 s on 16 vCPUs (Intel Xeon).", "PBEsol bands of a film, in VASP (4 atoms): 539 s on 16 vCPUs (Intel Xeon).", "PBEsol single point of a bulk crystal, in VASP (2 atoms): 57 s on 16 vCPUs (AMD EPYC).", "RPBE bands of a film, in VASP (4 atoms): 538 s on 16 vCPUs (AMD EPYC).", "RPBE single point of a bulk crystal, in VASP (2 atoms): 52 s on 16 vCPUs (AMD EPYC).", "PBEsol bands with spin–orbit coupling of a film, in VASP (4 atoms): 4,394 s on 16 vCPUs (AMD EPYC)."]}